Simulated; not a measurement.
{"formula": "Ce2Mo2C3", "space_group": "C2/m", "property": "optical response and colour of a metal", "method": {"name": "r²SCAN", "program": "dft", "known_error": "In our tests on 21 metals, its reflectance near 633 nm missed the measured one by 4 percentage points in the median, but by 19 to 28 in copper, TiN and AuAl₂, and in an earlier test by 38 in VN."}, "notes": ["The spectrum is that of independent particles, without local fields or spin–orbit coupling. The free electrons' damping isn't calculated, but taken as 0.1 eV. The transitions between bands are smeared by 0.1 eV, and their lifetimes, which would smooth peaks and dips, are left out.", "A reflectance is a flat surface's at normal incidence, and the colour is that of its mirror reflection in daylight. They and ε are means over polarisations. The film is free-standing and has that mean ε, and the sunlight is AM1.5G. The sphere is far smaller than the wavelength, and a value for a range is a mean over photon energy.", "Correlation, which makes the electrons of a narrow f band heavier, is left out, so the real plasma energies are probably lower. r²SCAN misplaces the f levels of Ce, so the transitions from or to them are unreliable.", "The lowest plasmon is taken as the first energy at which ε₁ rises through zero with an ε₂ under 2, or under 5 if that zero is sharp. The strongest peak of energy loss can lie far higher. Over 8 eV ε₁ often grazes zero, so the plasmon can be many eV wide, and another zero could have counted. Its energy hasn't been tested against measurement.", "The remaining notes are on the crystal's structure and ground state.", "r²SCAN leaves the 4f electron of trivalent Ce at the Fermi level, which can make an insulator a metal. A partly filled 4f shell has several states in r²SCAN, and a calculation can end in one that is up to 0.1 eV per atom above the lowest."], "caution": "The crystal's structure or ground state is in some doubt; see the notes after the results.", "values": {"unscreened_plasma_energy_of_free_electrons_eV": 2.26, "least_unscreened_plasma_energy_over_polarisations_eV": 1.8, "polarisation_of_plasmon_and_onset": "in the direction in which the crystal conducts best", "lowest_plasmon_eV": 16.72, "interband_onset_eV": null, "reflectance_percent": {"450 nm": 46, "550 nm": 48, "633 nm": 48, "650 nm": 50}, "permittivity_at_633_nm": {"ε1": 2.6, "ε2": 17}, "interband_ε2": {"0.5 eV": 57, "0.75 eV": 45, "1 eV": 35, "1.25 eV": 28, "1.5 eV": 24, "2 eV": 16, "3 eV": 13, "5 eV": 12}, "colour_CIELAB": {"L*": 74, "a*": -1, "b*": 1, "C*": 2}, "sunlight_absorbed_by_an_opaque_piece_percent": 47, "daylight_through_a_10_nm_film_percent": 26, "width_of_hyperbolic_range_eV": 0.0, "absorption_of_a_small_sphere_in_water_um2_per_um3": {"400 to 700 nm": 15, "700 to 1350 nm": 5.2}, "mean_interband_ε2_from_800_to_2500_nm": 36}, "structure": {"cell": {"a": 12.16, "b": 3.352, "c": 5.765, "beta": 115.28}, "sites": [["Ce", "4i", 0.3964, 0, 0.196], ["Mo", "4i", 0.1592, 0, 0.3244], ["C", "2a", 0, 0, 0], ["C", "4i", 0.2524, 0, 0.7387]], "relaxed_in": "r²SCAN", "starting_structure": "a calculated one from the Materials Project"}, "ground_state": {"method": "r²SCAN", "program": "dft", "energy_above_hull_meV_per_atom": 0, "magnetic_order": "none"}, "notes_on_the_results": {"notes": ["The free electrons' plasma energy is 2.26 eV (2.9 at 49° from a, 2.0 along b and 1.8 at 24° from c). The plasmon is given for light polarised in the direction in which the crystal conducts best. That polarisation's ε₁ first rises through zero at 1.41 eV, but with an ε₂ of 27 that is too damped to count as a plasmon. The lowest zero that is sharp, or has little loss, is the plasmon at 16.72 eV.", "For light polarised in the direction in which the crystal conducts best, the ε₂ of the transitions between bands is already over 1 at 0.3 eV, the lowest energy that is looked at, so no onset is given. A clear window, in which it stays under 1 just above the plasmon, is looked for only where the plasmon lies under 5 eV.", "At 633 nm, depending on the polarisation, the reflectance runs from 46 to 51%, a contrast of 5 points.", "The absorption of a small sphere of it in water has no strong, clear peak between 0.5 and 5 eV, but rises to 41 μm² per μm³ by 5 eV. The sphere's plasmon needs ε₁ near −3.5 and a small ε₂.", "From 4.84 eV to 6.89 eV, ε₁ is negative for one polarisation and positive for another, and that is the widest of several such stretches. But to count as hyperbolic it has to be larger in size than ε₂ in both, and no such range is 0.05 eV wide. Within that stretch it comes nearest at 5.64 eV, where ε is −3.5 + 9.6i along b and 2.5 + 8.7i at 21° from c.", "The remaining notes are on the crystal's structure and ground state.", "Learned potentials relaxed some other structures of this formula and put them higher, and DFT didn't calculate them, so one may still be lower."]}, "run_times": {"this_property": ["r²SCAN single point with independent-particle optics (7 atoms, 640 k-points, 67 empty bands): 13 min on 4 vCPUs (AMD EPYC)."]}}